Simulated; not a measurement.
{"formula": "GdBiBr6", "space_group": "C2", "property": "orbital make-up of the electronic states", "method": {"name": "r²SCAN+rVV10, with Löwdin's projections of the states", "program": "our DFT code", "known_error": "In our tests on 61 crystals, our DFT code and VASP agreed within 0.05 eV on a centre and 1 point on a share nine times in ten, but another choice of orbitals often changes a share by 10 to 60% of itself, and typically moves a centre by 0.1 eV, or by 0.3 for an early metal's d and 0.7 for a metal's p."}, "notes": ["Our DFT code projects the states on free atoms' orbitals, made orthogonal by Löwdin's method, and our own script averages over energy, so counts and shares are approximate.", "A shell's centre is the mean energy of the middle 80% of its filled states, over all its element's atoms, and its marks are the means around their 10% and 90% points. Its count includes its share of the bonds, so a formally empty shell has one too.", "r²SCAN puts Gd's filled 4f states about 3 eV too high, and its empty ones too low.", "Energies are from the valence-band top, and states are counted down to −12 eV, or −17 for Gd 5d, Bi 6s, Bi 6p and Br 4p. A shell may have gaps between its marks, so its centre is a mean and needn't be a level. Weight in a distant band can pull a mark far out, and the centre too.", "The shares of the highest filled and the lowest empty state are means over any states that are degenerate with them. Those within 0.3 eV can differ, since a flatter band nearby can outweigh that state.", "The rest of the states lies in shells that aren't named, such as most elements' outer s, or in no orbital, as between the atoms. Most metals' empty p shells aren't projected on, so their neighbours' counts and shares take in part of that weight.", "The d shell of Gd is wide enough to take in part of the neighbours' states, so its weight in the filled states can be too high.", "These states are calculated without spin–orbit coupling, which would split Bi 6p, Br 4p and Gd 4f.", "The remaining notes are on the crystal's structure and ground state.", "Without spin–orbit coupling, the gap in r²SCAN+rVV10 of a compound of Pb, Bi or Po can be far wider than the real one, as it is in PbTe and Bi₂Te₃.", "With spin–orbit coupling a gap in r²SCAN+rVV10 is usually too narrow, so it needn't be nearer the real one than the gap without.", "r²SCAN+rVV10 can choose the wrong magnetic order, or give one to a crystal that really has none."], "caution": "The crystal's structure or ground state is in some doubt; see the notes after the results.", "values": {"filled_shells": {"Gd 5d": {"electrons_per_atom": 1.7, "centre_eV": null, "lower_mark_eV": null, "upper_mark_eV": -0.9}, "Gd 4f": {"electrons_per_atom": 7.1, "centre_eV": -3.9, "lower_mark_eV": -3.9, "upper_mark_eV": -3.8}, "Bi 6s": {"electrons_per_atom": 2.0, "centre_eV": -9.2, "lower_mark_eV": -12.5, "upper_mark_eV": -2.4}, "Bi 6p": {"electrons_per_atom": 2.0, "centre_eV": null, "lower_mark_eV": null, "upper_mark_eV": -2.5}, "Br 4p": {"electrons_per_atom": 5.3, "centre_eV": -1.43, "lower_mark_eV": -3.0, "upper_mark_eV": -0.5}}, "shares_within_0.3_eV_of_the_valence_band_top_percent": {"Br 4p": 86, "Bi 6s": 10, "Gd 5d": 2, "Gd 4f": 1, "the rest": 1}, "shares_within_0.3_eV_of_the_conduction_band_bottom_percent": {"Gd 4f": 97, "Br 4p": 1, "Bi 6p": 1, "the rest": 1}, "shares_of_the_highest_filled_state_percent": {"Br 4p": 86, "Bi 6s": 11, "Gd 5d": 3}, "shares_of_the_lowest_empty_state_percent": {"Gd 4f": 97, "Bi 6p": 1, "the rest": 1}, "other_spins_edge_below_the_valence_band_top_eV": 0.03, "other_spins_edge_above_the_conduction_band_bottom_eV": 0.69, "top_and_bottom_have_opposite_spins": true}, "structure": {"cell": {"a": 7.165, "b": 12.389, "c": 6.781, "beta": 110.47}, "sites": [["Gd", "2a", 0, 0, 0], ["Bi", "2a", 0, 0.6673, 0], ["Br", "4c", 0.2426, 0.0036, 0.7485], ["Br", "4c", 0.2378, 0.8358, 0.2579], ["Br", "4c", 0.2482, 0.661, 0.7477]], "relaxed_in": "r²SCAN+rVV10", "starting_structure": "a calculated one from the Open Quantum Materials Database"}, "ground_state": {"method": "r²SCAN+rVV10", "program": "our DFT code", "energy_above_hull_meV_per_atom": 13, "magnetic_order": "ferromagnetic", "kind_of_order_is_decided_in_this_method": false}, "notes_on_the_results": {"notes": ["Part of Gd 5d lies far down, among the s bands, which pull its lower mark down to −13.7 eV, and can pull its centre too, which comes out at −3.15 eV, so neither is given as a value.", "Part of Bi 6p lies far down, among the s bands, which pull its lower mark down to −12.2 eV, and can pull its centre too, which comes out at −3.81 eV, so neither is given as a value.", "The remaining notes are on the crystal's structure and ground state.", "The magnetic order is undecided, since the lowest states are too close to rank with confidence."]}, "run_times": {"this_property": ["Our DFT code, r²SCAN+rVV10 single point with density of states (8 atoms, 100 k-points, 900-point k-mesh for the density of states, spin-polarised): 2.8 min on 16 vCPUs (Intel Xeon)."]}}